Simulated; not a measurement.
{"formula": "Sm3FeO6", "space_group": "Cmc2_1", "property": "orbital make-up of the electronic states", "method": {"name": "r²SCAN+U (U = 2.5 eV on Fe), with Löwdin's projections of the states", "program": "our DFT code", "known_error": "In our tests on eleven compounds of Cr to Ni, VASP's U, which acts on other orbitals than our DFT code's, gave the d states 1 to 9 points more of the valence edge, in one made the lowest empty state another band's, and moved the d states' centre up by up to 0.4 eV and the anion's p down by up to 0.6 in the five where those were compared, while another choice of orbitals often changes a share by 10 to 60% of itself."}, "notes": ["Our DFT code projects the states on free atoms' orbitals, made orthogonal by Löwdin's method, and our own script averages over energy, so counts and shares are approximate.", "A shell's centre is the mean energy of the middle 80% of its filled states, over all its element's atoms, and its marks are the means around their 10% and 90% points. Its count includes its share of the bonds, so a formally empty shell has one too.", "What a shell has below the lowest energy that is counted, as in the 2s bands of N, O and F, is left out, so its count can be short.", "Energies are from the valence-band top, and states are counted down to −12 eV. A shell may have gaps between its marks, so its centre is a mean and needn't be a level. Weight in a distant band can pull a mark far out, and the centre too.", "The U lowers the filled states of the shell that it acts on and raises the empty ones, so these figures depend on its size.", "The shares of the highest filled and the lowest empty state are means over any states that are degenerate with them. Those within 0.3 eV can differ, since a flatter band nearby can outweigh that state.", "The rest of the states lies in shells that aren't named, such as most elements' outer s, or in no orbital, as between the atoms. Most metals' empty p shells aren't projected on, so their neighbours' counts and shares take in part of that weight.", "The d shell of Sm is wide enough to take in part of the neighbours' states, so its weight in the filled states can be too high.", "The remaining notes are on the crystal's structure and ground state.", "Sm is calculated as trivalent, with its 4f electrons held in the core, so their moment and levels are left out. Its PAW file is pslibrary's, regenerated with an added f projector that was set by agreement with VASP.", "Sm's empty 4f level may really lie below the conduction band, and narrow the gap.", "In our tests on oxides, the gap in r²SCAN with a U missed measured ones by 0.5 eV on average, and was about as often too wide as too narrow.", "r²SCAN+U can choose the wrong magnetic order, or give one to a crystal that really has none."], "structure": {"cell": {"a": 9.068, "b": 11.37, "c": 5.557}, "sites": [["Sm", "4a", 0, 0.1033, 0], ["Sm", "8b", 0.1926, 0.3943, 0.0454], ["Fe", "4a", 0, 0.308, 0.5762], ["O", "4a", 0, 0.2837, 0.2403], ["O", "4a", 0, 0.46, 0.7211], ["O", "8b", 0.156, 0.2382, 0.7513], ["O", "8b", 0.1601, 0.0143, 0.2735]], "relaxed_in": "r²SCAN+U (U = 2.5 eV on Fe)", "starting_structure": "a calculated one from the Materials Project"}, "values": {"filled_shells": {"Sm 5d": {"electrons_per_atom": 1.2, "centre_eV": -2.38, "lower_mark_eV": -3.6, "upper_mark_eV": -1.1}, "Fe 3d": {"electrons_per_atom": 5.7, "centre_eV": -4.9, "lower_mark_eV": -5.9, "upper_mark_eV": -1.1}, "O 2p": {"electrons_per_atom": 5.0, "centre_eV": -1.84, "lower_mark_eV": -3.4, "upper_mark_eV": -0.5}}, "shares_within_0.3_eV_of_the_valence_band_top_percent": {"O 2p": 82, "Fe 3d": 12, "Sm 5d": 2, "the rest": 3}, "shares_within_0.3_eV_of_the_conduction_band_bottom_percent": {"Fe 3d": 76, "O 2p": 13, "Sm 5d": 8, "the rest": 3}, "shares_of_the_highest_filled_state_percent": {"O 2p": 86, "Fe 3d": 10, "Sm 5d": 2, "the rest": 3}, "shares_of_the_lowest_empty_state_percent": {"Fe 3d": 61, "Sm 5d": 20, "O 2p": 11, "the rest": 8}, "other_spins_edge_below_the_valence_band_top_eV": 0.22, "other_spins_edge_above_the_conduction_band_bottom_eV": 1.28, "top_and_bottom_have_opposite_spins": true}, "ground_state": {"method": "r²SCAN+U", "program": "our DFT code", "energy_above_hull_meV_per_atom": 9, "magnetic_order_without_4f_moments": "ferromagnetic"}, "run_times": {"this_property": ["Our DFT code, r²SCAN+U single point with density of states (20 atoms, 80 k-points, 640-point k-mesh for the density of states, spin-polarised): 1.7 min on 16 vCPUs (AMD EPYC)."]}}